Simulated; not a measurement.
{"material": "amorphous Fe₇₈P₁₂Ta₁₀", "nominal_atomic_percent": {"Fe": 78.0, "P": 12.0, "Ta": 10.0}, "how_its_cells_were_made": "The learned potential PET-OMat-S 1.0 cooled 4 melts of about 100 atoms (starting temperature 1800 to 2100 K) at 19 to 23 K/ps, with its pressure corrected to DFT's, to 45% of their starting temperature, and then to 300 K in a few ps. VASP, in r²SCAN at one k-point, with collinear spin from a ferromagnetic start, then relaxed each glass's atoms and volume at 0 K. So fast a quench leaves more disorder than a real glass has, and the composition may really crystallise or unmix.", "cell": "Number 2 of 3. One cell's values scatter about the glass's.", "atoms_in_the_cell": {"Fe": 78, "P": 12, "Ta": 10}, "structure": {"method": "A learned potential's quench, relaxed in r²SCAN by VASP.", "cubic_cell_side_angstrom": 10.764, "positions_angstrom": {"Fe": [[3.45, 8.63, 8.95], [1.18, 5.79, 7.5], [9.55, 6.67, 3.93], [6.53, 6.13, 8.65], [1.21, 5.51, 1.09], [4.47, 3.64, 4.81], [8.5, 8.09, 6.71], [6.81, 9.8, 3.42], [10.13, 1.29, 5.81], [0.46, 7.54, 5.36], [7.74, 7.01, 0.28], [1.66, 1.36, 6.9], [1.47, 9.98, 8.38], [2.98, 8.41, 2.43], [7.22, 4.73, 4.57], [9.21, 3.57, 5.05], [4.46, 9.6, 0.27], [2.29, 8.0, 6.98], [7.81, 5.87, 2.41], [2.47, 10.76, 2.67], [8.44, 10.48, 6.87], [6.88, 9.61, 0.66], [8.34, 2.06, 7.21], [4.08, 2.16, 6.84], [6.47, 9.55, 5.83], [2.43, 3.84, 6.12], [0.15, 9.81, 6.34], [0.79, 2.87, 4.69], [3.61, 0.31, 8.92], [6.44, 1.11, 1.96], [4.6, 8.7, 4.47], [2.87, 6.18, 5.47], [8.93, 10.67, 2.45], [7.4, 4.55, 10.24], [5.12, 4.78, 6.89], [6.12, 0.75, 7.18], [5.32, 3.24, 0.71], [2.09, 9.33, 4.72], [9.98, 2.02, 3.07], [7.94, 4.4, 7.4], [5.34, 4.79, 2.78], [9.51, 5.08, 0.48], [9.3, 1.14, 0.32], [2.08, 9.88, 0.21], [9.19, 3.08, 9.48], [9.19, 9.07, 0.27], [4.74, 10.34, 2.49], [5.15, 7.66, 6.88], [2.71, 3.71, 0.47], [7.79, 0.31, 9.26], [1.69, 2.38, 2.38], [3.43, 1.12, 0.71], [1.38, 6.62, 3.31], [10.45, 4.57, 2.86], [0.46, 0.52, 1.48], [9.63, 9.26, 8.61], [0.54, 0.33, 4.07], [4.1, 2.32, 2.69], [6.43, 2.88, 5.98], [9.49, 5.89, 6.26], [10.21, 0.91, 8.25], [5.31, 6.2, 4.83], [10.14, 6.97, 1.53], [2.82, 1.54, 4.69], [5.18, 0.77, 4.65], [3.74, 5.78, 1.21], [2.5, 4.34, 3.45], [5.58, 0.78, 10.25], [4.66, 4.85, 9.63], [2.58, 6.06, 9.73], [7.26, 7.6, 4.55], [5.79, 9.49, 8.56], [9.11, 9.38, 4.64], [10.74, 3.12, 0.88], [0.59, 4.57, 9.7], [2.62, 3.86, 8.46], [8.37, 8.3, 2.4], [5.32, 7.48, 10.16]], "P": [[7.09, 6.21, 6.38], [10.76, 7.75, 7.55], [3.59, 6.16, 7.77], [3.69, 6.49, 3.35], [0.05, 10.37, 10.15], [7.67, 8.4, 9.28], [6.2, 2.77, 3.59], [7.34, 2.2, 10.74], [3.93, 2.46, 9.65], [0.62, 5.16, 5.12], [5.96, 5.59, 0.75], [3.02, 7.77, 0.32]], "Ta": [[5.69, 7.69, 2.21], [10.72, 3.51, 7.35], [8.11, 3.3, 2.07], [0.65, 7.7, 10.09], [3.79, 10.14, 6.58], [7.86, 1.15, 4.63], [0.32, 8.88, 2.67], [9.29, 6.06, 8.84], [1.32, 1.83, 9.82], [6.22, 2.93, 8.62]]}}, "density": {"method": "The volume that VASP's r²SCAN gave after the learned potential's quench.", "known_error": "Against 31 measured amorphous metals it was 3% high on average, and its root-mean-square error in a change was 9%.", "g_per_cm3": 8.7}}